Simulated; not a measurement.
{"formula": "Gd3YO6", "space_group": "Cmc2_1", "property": "altermagnetism and spin splitting", "method": {"name": "r²SCAN", "program": "dft", "known_error": "Its classing of a given order agreed with a second analysis for all 137 antiferromagnets in our tests, and r²SCAN overstated the largest splitting by 40% in the one metal that we set against photoemission (Yang et al., arXiv:2405.12575)."}, "notes": ["These values belong to the calculated collinear order, which may well not be the real one, and another order would have others.", "A mean splitting is over a k-mesh with points where symmetry allows no splitting, which in our tests made it typically 5% too low, and can hide most of a small one.", "The remaining notes are on the crystal's structure and ground state.", "The gap in r²SCAN is typically 20 to 30% too narrow, by our tests.", "r²SCAN can choose the wrong magnetic order, or give one to a crystal that really has none."], "caution": "The crystal's structure or ground state is in some doubt; see the notes after the results.", "values": {"is_altermagnet": true, "largest_spin_moment_within_a_sphere_μB": 6.86, "wave_type": "d", "mean_splitting_in_the_top_1_eV_of_filled_states_eV": 0.021, "mean_splitting_in_the_bottom_1_eV_of_empty_states_eV": 0.01, "largest_splitting_in_those_filled_states_eV": 0.12, "is_clearly_below_other_sorts_of_order": false, "best_other_order_less_best_altermagnet_meV_per_magnetic_atom": 0.0}, "structure": {"cell": {"a": 9.054, "b": 11.255, "c": 5.751}, "sites": [["Gd", "4a", 0, 0.1023, 0], ["Gd", "8b", 0.2008, 0.3876, 0.0547], ["Y", "4a", 0, 0.3372, 0.567], ["O", "4a", 0, 0.2774, 0.2086], ["O", "4a", 0, 0.484, 0.8416], ["O", "8b", 0.1609, 0.2411, 0.7661], ["O", "8b", 0.162, 0.0173, 0.273]], "relaxed_in": "r²SCAN", "starting_structure": "a calculated one from the Alexandria database"}, "ground_state": {"method": "r²SCAN", "program": "dft", "energy_above_hull_meV_per_atom": 82, "magnetic_order": "antiferromagnetic", "kind_of_order_is_decided_in_this_method": false}, "notes_on_the_results": {"notes": ["In the calculated order, spins are opposed in all of the Gd2–Gd2 pairs at 3.64 Å and in half of the Gd1–Gd2 pairs at 3.64 Å. An element's sites are numbered as they come in the structure. The real crystal's pattern can be another.", "It is an altermagnet, of d-wave type. No translation or inversion takes one spin's atoms to the other's, but a glide reflection does. So the two spins' bands are split, with a sign that changes across two surfaces through Γ. Of the orders that were searched, the best that isn't an altermagnet lies within 0.5 meV per Gd of it, which is too close to rank. An order that alternates from cell to cell is no altermagnet. For each of the 5 distinct ways to double the cell, the one that is most like this order was also run, with no atom moved from this order's own relaxed structure. The lowest of those, which alternates across the (010) planes, lies within 0.5 meV per Gd of it, which is too close to rank. The energy that is given for the best other order counts the lowest of the doubled cells too.", "The splittings leave out spin–orbit coupling, and are between each band and the same band of the other spin at its k-point. The largest splitting found in the top 1 eV of the filled states is 0.12 eV, between −0.97 and −0.85 eV from the valence top, at a point near k = (0.37, 0.67, 0.13). Bands are paired in order of energy, which understates a splitting where they cross. Here k is in the reciprocal axes of the conventional cell.", "The remaining notes are on the crystal's structure and ground state.", "Another structure of this formula, one from the Materials Project in space group R-3, lies 67 meV per atom below the crystal.", "The magnetic order is undecided, since the lowest states are too close to rank with confidence."]}, "run_times": {"this_property": ["r²SCAN single point, 6 runs (spin-polarised): from 24 s (20 atoms, 64 k-points) to 74 s (40 atoms, 32 k-points) on 16 vCPUs (AMD EPYC), summing to 5.7 min."]}}